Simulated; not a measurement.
{"film": "amorphous SiBCN with 8% H", "guest": "Mo", "charge": "+1", "method": "Plane-wave PAW DFT in our DFT code, at Γ, in fixed periodic cells with one added atom of the guest. Many starts were proposed by a learned potential, and r²SCAN found every structure here, with a cutoff of 330 eV, coarse grids and a held total spin. Energies are single points at those structures, with a free spin and the program's search for lower electronic states, in r²SCAN, r²SCAN+rVV10 and PBEsol at 570 eV, and in HSE06 and DD-PBE0 at 510 eV. (The cutoffs are smooth, and the program's warnings quote their upper ends, 10% higher.) Another method may prefer another site, spin or path than r²SCAN's. DD-PBE0 is PBE0 with 1/ε∞ of exact exchange, here 0.27. A full shell with a wide gap was tested for a magnetic state only in r²SCAN. There is no spin–orbit coupling, and no thermal or zero-point term. A cell's highest filled and lowest empty Kohn–Sham levels are given where they lie at the guest, shifted for its images, which can put them outside the gap.", "cells": "The film is modelled by 5 periodic cells, with no surface, which were chosen from 12 for a low energy and a wide gap. Each was built from chosen groups, with no dangling bond, by Wooten, Winer and Weaire's bond switching on our own rough springs, at a chosen 2.3 g/cm³, so its chemistry is assumed, and a deposited film has more defects. The learned potential PET-MAD-S 1.6 then relaxed each, with or without a brief anneal, and kept whichever of 20 or more local disturbances lowered it, and r²SCAN+rVV10 relaxed it to zero stress. This record uses 3 of them. Once relaxed, the first has a threefold Si, a twofold B and two threefold C, and the second a twofold N.", "check_against_measurements": "This film and charge haven't been checked. In the method's main check, which it missed, singly charged ions' barriers in SiO₂ and As₂Se₃ were about a quarter too low. Six looser comparisons were from 56% too low to 31% too high, and four disputed or doubtful measurements were missed by factors of 2 to 9.", "known_errors": "Cells' barriers scatter by a median 21% of their mean. A missed chain leaves a barrier too high, and a missed site too low. Searched twice as hard from another seed, 11 barriers under 2.8 eV moved by a mean of 7% (37% at worst). Higher ones are usually too high: 11 moved by a mean of 12% (39% at worst), mostly downwards. The RPA, at r²SCAN's structures, differed from 113 full shells' barriers by a mean of 4%, and VASP's r²SCAN from 14 barriers by 1%. In cells four times as large, 9 barriers at charge +1 moved by a mean of 1.4%, and 3 other saddles weren't found again. Real films have rarer and deeper traps, and other defects, than a few small cells do.", "film_alone": {"atoms_in_a_cell": {"Si": 28, "B": 24, "N": 54, "C": 8, "H": 10}, "density_g_per_cm3": 2.4, "r²SCAN_permittivity_at_Γ_as_a_median_of_three_cells": {"static": 6.78, "optical": 3.76}, "gap_at_Γ_eV": {"r²SCAN": 2.57, "r²SCAN+rVV10": 2.55, "PBEsol": 2.1, "HSE06": 3.32, "DD-PBE0": 4.23}, "flaws_summed_over_these_cells": {"Si with 3 bonds": 1, "Si with 5 bonds": 1, "B with 2 bonds": 1, "N with 4 bonds": 4, "C with 3 bonds": 2, "N with 2 bonds": 1, "B with 4 bonds": 2}}, "definitions": "A cell's barrier is the highest top on the lowest chain of hops found that takes the guest from its lowest site to a site at least 10 Å away, and counts from the lowest site. The search, in r²SCAN, pulled the guest from the low sites in many directions, ran elastic bands between some of them, converged the saddles that mattered, and relaxed to both sides of each. The other methods were run only at the first site and r²SCAN's one or two highest tops, so they can miss their own highest. It's that atom's own barrier, with no field and no other defect. The charge is the whole cell's, and the barrier has no correction for its images. The film's strain energy is that of its atoms as they stand, with the guest taken away, over the untouched film. Its lasting change compares the last site with the first, each emptied and relaxed. Two of the film's atoms count as bonded up to 0.33 Å over their covalent radii's sum, unless both are Si, Ge, B or P and they share two or more N, O or C neighbours. A bond is listed as broken or made only if their distance also changes by over 0.5 Å, and a metal's contacts with metals, Si or Ge aren't listed.", "this_charge's_mean_energy_over_the_stablest_at_mid-gap_eV": {"r²SCAN": 0.18, "HSE06": 0.06}, "methods_spread_percent_of_r²SCAN's": 4, "methods_agree_on_the_cells'_order": true, "rates": {"about": "log₁₀ of the rate a second of such a move, from each method's mean barrier, with an assumed prefactor of 10¹³ a second, no field, and the film and the charge unchanged. An error of 0.2 eV is 1.5 powers of ten at 400 °C.", "100 °C": {"r²SCAN": -39.7, "r²SCAN+rVV10": -40.2, "PBEsol": -41.0, "HSE06": -38.7, "DD-PBE0": -38.7, "r²SCAN's_slowest_and_fastest_cells": [-63.9, -24.3]}, "400 °C": {"r²SCAN": -16.2, "r²SCAN+rVV10": -16.5, "PBEsol": -16.9, "HSE06": -15.7, "DD-PBE0": -15.7, "r²SCAN's_slowest_and_fastest_cells": [-29.6, -7.7]}}, "by_cell": {"cell 1": {"search": "6 paths that a learned potential proposed, 570 pulls (207 of them drawing together atoms of the film that had lost a bond) and 14 bands met 256 sites and 39 converged saddles, in 29,229 force calls, of which the last 14,673 gained little or nothing.", "r²SCAN": {"lowest_site": {"film's_bonds_changed": {"broken": {"Si–N": 4, "B–C": 1}, "made": {"Si–C": 1, "Si–N": 2, "B–N": 1}}, "neighbours_Å": "N 2.02, N 2.06, N 2.13, N 2.30, Si 2.42, N 2.52", "guest's_Bader_charge_e": 1.51, "cell's_moment_μB": 1.0, "guest's_Hirshfeld_moment_μB": 0.82, "lowest_empty_level": {"over_the_film's_valence_edge_eV": 1.0, "share_on_the_guest": 0.6}, "film's_strain_energy_eV": 4.7, "atoms_within_3.6_Å_of_the_guest_xyz": "N -1.48 1.27 0.55; N 0.41 1.10 -1.68; N 0.66 -1.47 1.40; N 1.10 1.50 1.36; Si -1.58 -1.76 -0.54; Si -0.67 0.06 -2.36; N 2.22 -0.62 -1.02; H 1.28 0.93 2.18; H 1.82 -1.38 -1.58; Si -0.49 2.36 1.50; Si 2.10 0.90 -1.90; B -0.22 -2.50 1.77; N -0.87 -3.16 0.58; Si -2.98 1.78 -0.22; Si 2.20 -1.68 2.13; Si 2.66 2.18 0.77; C -3.32 -1.30 0.14"}, "highest_top": {"distance_from_the_lowest_site_Å": 5.8, "film's_bonds_changed_since_then": {"broken": {"Si–N": 2, "Si–C": 1}, "made": {"Si–N": 5}}, "neighbours_Å": "B 2.04, N 2.34, N 2.36, N 2.67", "guest's_Bader_charge_e": 0.92, "cell's_moment_μB": 3.0, "guest's_Hirshfeld_moment_μB": 2.28, "highest_filled_level": {"over_the_film's_valence_edge_eV": 0.73, "share_on_the_guest": 0.63}, "film's_strain_energy_eV": 0.69, "atoms_within_3.6_Å_of_the_guest_xyz": "B -1.56 1.32 0.06; N -1.01 1.66 -1.18; N 1.67 1.07 -1.25; N 0.36 -2.19 0.81; C -1.57 1.03 1.49; N 1.79 -0.05 1.98; Si 0.36 1.32 -2.32; B 1.91 2.03 -0.17; Si 0.70 -1.40 2.46; Si 1.73 -2.34 -0.38; B -1.09 -2.70 0.56; N 1.08 2.67 0.79; Si -2.02 -0.57 2.28; N -2.14 -1.95 1.21; N 1.20 -2.19 -2.00; N 0.22 -0.01 -3.33; C 3.13 -1.17 0.04; Si 2.18 1.71 1.89; Si 3.24 0.49 -0.70; N -0.67 -0.88 3.24; B 2.98 -0.83 1.58"}, "hops": [{"top_eV": 5.01, "neighbours_at_the_top_Å": "N 2.15, N 2.22, N 2.28, B 2.30, N 2.32, Si 2.32, C 2.50, Si 2.67", "next_site_eV": 3.93, "neighbours_there_Å": "N 2.10, N 2.20, B 2.26, Si 2.37, B 2.38, N 2.41, C 2.48, C 2.50, Si 2.73", "guest_moves_Å": 2.7, "film's_largest_move_Å": 1.9, "lesser_sites_passed": 2}, {"top_eV": 4.69, "neighbours_at_the_top_Å": "N 1.98, B 2.09, Si 2.28, N 2.36, N 2.51, C 2.54, Si 2.85", "next_site_eV": 1.76, "neighbours_there_Å": "C 1.95, N 2.01, N 2.15, Si 2.49, Si 2.52", "guest_moves_Å": 3.1, "film's_largest_move_Å": 1.3, "lesser_sites_passed": 3}, {"top_eV": 5.56, "top_is": "the highest point of a pull or a band, as no saddle converged", "neighbours_at_the_top_Å": "N 2.16, N 2.16, C 2.27, N 2.28, B 2.33, Si 2.33, Si 2.41", "next_site_eV": 4.97, "neighbours_there_Å": "B 2.18, N 2.23, N 2.23, N 2.24, B 2.29, N 2.37, C 2.38, Si 2.39, N 2.80", "guest_moves_Å": 3.2, "film's_largest_move_Å": 0.8, "lesser_sites_passed": 1}, {"top_eV": 5.69, "neighbours_at_the_top_Å": "B 2.04, N 2.34, N 2.36, N 2.67", "next_site_eV": 4.97, "neighbours_there_Å": "B 2.14, N 2.23, N 2.31, B 2.35, N 2.50, N 2.72", "guest_moves_Å": 1.6, "film's_largest_move_Å": 0.8, "lesser_sites_passed": 1}, {"top_eV": 5.64, "neighbours_at_the_top_Å": "B 2.18, N 2.30, B 2.31, N 2.50, N 2.75", "next_site_eV": 4.9, "neighbours_there_Å": "B 2.14, N 2.14, B 2.19, N 2.30, N 2.34, N 2.49", "guest_moves_Å": 2.2, "film's_largest_move_Å": 0.8, "lesser_sites_passed": 3}, {"top_eV": 5.62, "neighbours_at_the_top_Å": "N 2.09, N 2.20, N 2.29, B 2.35, Si 2.49", "next_site_eV": 3.88, "neighbours_there_Å": "N 1.96, N 2.34, N 2.38, Si 2.44, N 2.59", "guest_moves_Å": 2.9, "film's_largest_move_Å": 1.4, "lesser_sites_passed": 1}], "film's_bonds_changed_at_the_end": {"broken": {"Si–N": 3, "Si–C": 1}, "made": {"Si–N": 5, "B–N": 1}}, "lasting_change_in_the_film_eV": -0.89}}, "cell 2": {"search": "10 paths that a learned potential proposed, 637 pulls (178 of them drawing together atoms of the film that had lost a bond) and 12 bands met 334 sites and 70 converged saddles, in 32,098 force calls, of which the last 613 gained little or nothing.", "r²SCAN": {"lowest_site": {"film's_bonds_changed": {"broken": {"Si–N": 2, "B–C": 1, "B–N": 2}, "made": {"Si–N": 1, "B–N": 3}}, "neighbours_Å": "N 2.08, N 2.21, B 2.22, N 2.25, N 2.46, N 2.82", "guest's_Bader_charge_e": 1.33, "cell's_moment_μB": 3.0, "guest's_Hirshfeld_moment_μB": 2.45, "lowest_empty_level": {"over_the_film's_valence_edge_eV": 1.49, "share_on_the_guest": 0.4}, "film's_strain_energy_eV": 1.3, "atoms_within_3.6_Å_of_the_guest_xyz": "N -1.02 -1.80 0.22; N 1.29 1.67 -0.67; B 0.21 2.20 0.19; N 0.24 0.07 2.24; N 0.72 -0.60 -2.28; N 1.28 -2.48 -0.41; B -0.19 -2.80 -0.38; B 1.69 0.19 2.27; H -1.48 2.07 -1.48; Si 1.58 0.97 -2.35; H -0.07 -0.67 -2.92; Si 2.80 1.53 0.31; Si 0.63 -1.72 2.67; B -2.74 0.66 1.82; N -2.29 1.61 -1.90; Si 1.70 -2.15 -2.05; Si -2.23 -2.33 1.28; N 0.35 3.41 0.90; N 2.49 1.43 2.11; N -1.97 1.75 2.42; N 2.24 -1.08 2.56; Si -0.60 1.15 3.35"}, "highest_top": {"distance_from_the_lowest_site_Å": 3.7, "film's_bonds_changed_since_then": {"broken": {"Si–N": 1}, "made": {"Si–N": 1, "B–N": 1}}, "neighbours_Å": "N 2.11, N 2.29, B 2.33, N 2.41", "guest's_Bader_charge_e": 1.02, "cell's_moment_μB": 3.0, "guest's_Hirshfeld_moment_μB": 2.66, "lowest_empty_level": {"over_the_film's_valence_edge_eV": 1.57, "share_on_the_guest": 0.46}, "film's_strain_energy_eV": -0.37, "atoms_within_3.6_Å_of_the_guest_xyz": "N -0.26 1.72 -1.20; N -0.94 1.49 1.45; B -1.03 0.50 -2.03; N 2.12 -0.84 0.77; H 2.42 -0.84 -0.22; Si -1.53 2.24 -0.06; H -0.17 2.01 1.89; N -0.08 -0.28 -2.84; Si 2.67 0.85 1.26; Si 1.45 2.29 -1.50; N -2.96 1.28 -0.25; N 2.67 1.82 -0.26; N -2.42 0.82 -2.50"}, "hops": [{"top_eV": 1.82, "top_is": "the highest point of a pull or a band, as no saddle converged", "neighbours_at_the_top_Å": "N 2.20, N 2.31, B 2.33, N 2.46, N 2.49", "next_site_eV": 1.22, "neighbours_there_Å": "N 2.05, N 2.29, Si 2.42, N 2.49, N 2.69", "guest_moves_Å": 1.3, "film's_largest_move_Å": 0.9, "lesser_sites_passed": 1}, {"neighbours_at_the_top_Å": "N 2.11, N 2.29, B 2.33, N 2.41", "next_site_eV": 1.94, "neighbours_there_Å": "N 2.09, N 2.11, B 2.18, N 2.55", "guest_moves_Å": 3.3, "film's_largest_move_Å": 2.0, "lesser_sites_passed": 2}, {"top_eV": 1.91, "neighbours_at_the_top_Å": "N 2.21", "next_site_eV": 1.84, "neighbours_there_Å": "N 2.18, N 2.22, N 2.24, B 2.25", "guest_moves_Å": 4.4, "film's_largest_move_Å": 1.1, "lesser_sites_passed": 4}, {"top_eV": 2.34, "neighbours_at_the_top_Å": "N 2.07, N 2.19, N 2.40", "next_site_eV": 0.78, "neighbours_there_Å": "N 1.96, N 2.21, Si 2.42, C 2.74", "guest_moves_Å": 1.9, "film's_largest_move_Å": 1.8, "lesser_sites_passed": 3}, {"top_eV": 2.13, "neighbours_at_the_top_Å": "N 2.16, N 2.16, N 2.43, Si 2.63, B 2.88", "next_site_eV": 1.49, "neighbours_there_Å": "N 2.21, N 2.23, B 2.24, N 2.44", "guest_moves_Å": 1.0, "film's_largest_move_Å": 2.4}, {"top_eV": 1.86, "neighbours_at_the_top_Å": "B 2.03, N 2.31, N 2.36, N 2.40, N 2.61", "next_site_eV": 1.47, "neighbours_there_Å": "B 2.03, N 2.09, C 2.27, N 2.51, N 2.73", "guest_moves_Å": 0.9, "film's_largest_move_Å": 0.8, "lesser_sites_passed": 1}], "film's_bonds_changed_at_the_end": {"broken": {"Si–N": 1, "B–N": 1}, "made": {"Si–N": 1, "B–N": 2}}, "lasting_change_in_the_film_eV": -0.56}}, "cell 3": {"search": "14 paths that a learned potential proposed, 765 pulls (206 of them drawing together atoms of the film that had lost a bond) and 33 bands met 312 sites and 71 converged saddles, in 31,373 force calls, of which the last 7,317 gained little or nothing.", "r²SCAN": {"lowest_site": {"film's_bonds_changed": {"broken": {"Si–N": 2}, "made": {"Si–N": 1}}, "neighbours_Å": "N 1.94, B 2.07, N 2.30, N 2.40, N 2.44, Si 2.72", "guest's_Bader_charge_e": 1.28, "cell's_moment_μB": 1.0, "guest's_Hirshfeld_moment_μB": 0.86, "lowest_empty_level": {"over_the_film's_valence_edge_eV": 1.09, "share_on_the_guest": 0.53}, "film's_strain_energy_eV": 3.3, "atoms_within_3.6_Å_of_the_guest_xyz": "N 1.54 0.89 -0.79; B 1.99 0.22 0.50; N -0.96 1.98 -0.68; N 2.05 -1.23 0.06; N -0.14 -1.86 1.52; N -1.27 1.37 1.56; Si -0.67 -1.60 -2.09; Si -1.29 1.08 -2.20; B -1.93 2.10 0.46; N -2.01 -0.49 -2.14; Si 1.46 -2.64 0.83; B 2.52 0.98 -1.82; B -1.29 -2.77 1.45; N 1.13 3.06 0.91; N 0.02 0.94 -3.29; Si 0.11 2.62 2.21; C 2.89 1.10 1.50; Si 0.11 3.49 -0.43; Si -0.18 -1.24 3.29; B 2.46 2.49 0.67"}, "highest_top": {"distance_from_the_lowest_site_Å": 4.1, "film's_bonds_changed_since_then": {"broken": {"Si–N": 1, "B–N": 1, "N–H": 1}, "made": {"Si–N": 1}}, "neighbours_Å": "H 1.68, N 2.02, B 2.29, C 2.35, Si 2.37", "guest's_Bader_charge_e": 1.24, "cell's_moment_μB": 1.0, "guest's_Hirshfeld_moment_μB": 0.9, "highest_filled_level": {"over_the_film's_valence_edge_eV": -0.28, "share_on_the_guest": 0.53}, "lowest_empty_level": {"over_the_film's_valence_edge_eV": 1.14, "share_on_the_guest": 0.49}, "film's_strain_energy_eV": 5.48, "atoms_within_3.6_Å_of_the_guest_xyz": "H 1.00 -0.54 1.24; N -0.89 -1.44 -1.11; N -0.26 -0.23 2.07; B -1.46 -0.80 1.56; C -2.31 0.03 0.45; Si -1.69 1.63 -0.30; N -1.01 1.80 -1.95; Si -2.61 -1.07 -1.06; B -0.36 -2.78 -1.13; N 2.89 0.89 0.14; H 2.74 1.29 -0.79; N 1.06 2.22 2.01; Si 0.42 1.00 3.06; N 0.29 -3.39 0.03; N -2.03 -2.01 2.05"}, "hops": [{"top_eV": 2.74, "neighbours_at_the_top_Å": "N 2.14, N 2.18, Si 2.35, C 2.38", "next_site_eV": 1.67, "neighbours_there_Å": "N 2.07, N 2.13, Si 2.26, B 2.31, C 2.37", "guest_moves_Å": 3.9, "film's_largest_move_Å": 1.3, "lesser_sites_passed": 4}, {"top_eV": 3.23, "neighbours_at_the_top_Å": "H 1.68, N 2.02, B 2.29, C 2.35, Si 2.37", "next_site_eV": 1.29, "guest_moves_Å": 3.1, "film's_largest_move_Å": 2.1, "lesser_sites_passed": 4}, {"top_eV": 2.91, "neighbours_at_the_top_Å": "H 1.80, N 2.08, N 2.15, N 2.27, C 2.38, B 2.39, B 2.63", "next_site_eV": 1.38, "neighbours_there_Å": "B 2.02, N 2.17, C 2.24, N 2.34, B 2.34, N 2.51", "guest_moves_Å": 1.5, "film's_largest_move_Å": 2.2, "lesser_sites_passed": 2}, {"top_eV": 2.58, "neighbours_at_the_top_Å": "B 2.08, N 2.16, N 2.20, B 2.25", "next_site_eV": 1.0, "neighbours_there_Å": "N 2.02, B 2.18, C 2.24, N 2.24, Si 2.41, N 2.71", "guest_moves_Å": 3.0, "film's_largest_move_Å": 1.0, "lesser_sites_passed": 1}, {"top_eV": 2.5, "neighbours_at_the_top_Å": "C 1.93, N 2.19, B 2.23, N 2.26, Si 2.36, N 2.53", "next_site_eV": 1.15, "neighbours_there_Å": "C 1.91, B 2.18, N 2.20, Si 2.34, N 2.39, N 2.51", "guest_moves_Å": 0.5, "film's_largest_move_Å": 1.6, "lesser_sites_passed": 2}, {"top_eV": 2.98, "top_is": "the highest point of a pull or a band, as no saddle converged", "neighbours_at_the_top_Å": "C 1.95, B 2.15, N 2.28, N 2.40, N 2.53, N 2.72", "next_site_eV": 1.76, "neighbours_there_Å": "C 1.93, N 2.07, B 2.13, B 2.25, N 2.27, N 2.44, N 2.75", "guest_moves_Å": 2.1, "film's_largest_move_Å": 1.2, "lesser_sites_passed": 2}], "film's_bonds_changed_at_the_end": {"broken": {"Si–C": 1, "Si–N": 1, "B–C": 1}, "made": {"Si–N": 3}}, "lasting_change_in_the_film_eV": 0.43}}}, "doubts": ["Some of these results are doubtful; see the notes after them."], "notes_on_the_results": {"doubts": ["At the highest top in cell 1, the state in r²SCAN, r²SCAN+rVV10, PBEsol, HSE06 and DD-PBE0 has a moment of about 3 μB, but the structure was found with 1.", "At the lowest site in cell 1, the guest binds to or undoes a flaw of the cell's own (C with 3 bonds, N with 4 bonds, Si with 3 bonds, Si with 5 bonds), which may hold some of the charge, and may be rarer in a real film.", "At the lowest site in cell 2, the guest binds to or undoes a flaw of the cell's own (N with 2 bonds), which may hold some of the charge, and may be rarer in a real film.", "The search in cell 2 was still finding lower chains or sites near its end.", "At the lowest site in cell 3, the guest binds to or undoes a flaw of the cell's own (N with 4 bonds), which may hold some of the charge, and may be rarer in a real film.", "In the single step over the highest top in cell 3, one of the film's atoms moves 1.7 Å, and the guest only 0.2 Å. That may be what frees the guest, or a lower chain may avoid it."]}, "run_times": ["further relaxations at one charge, in r²SCAN at the searches' cutoff, in our DFT code, 3 runs (125 atoms): 145 to 195 s each on one H200.", "a stretch of the search for hops, in r²SCAN at the searches' cutoff, in our DFT code, 6 runs (125 atoms): 623 to 4,381 s each on one H200.", "searches for saddles and their ends with a learned potential, and not DFT, 6 runs (125 atoms): 639 to 821 s each on one shared H100.", "saddles from proposed paths, in r²SCAN at the searches' cutoff, in our DFT code, 3 runs (125 atoms): 460 to 860 s each on one H200.", "a stretch of the search for hops, in r²SCAN at the searches' cutoff, in our DFT code (125 atoms): 3,911 s on one H100.", "bands that could complete a lower chain, in r²SCAN at the searches' cutoff, in our DFT code (125 atoms): 191 s on one H100.", "single points in r²SCAN, with the search for lower states, in our DFT code, 12 runs (124 to 125 atoms): 74 to 1,358 s each on 8 vCPUs (AMD EPYC, AMD EPYC 9755, Intel Xeon).", "single points in r²SCAN, then r²SCAN+rVV10, then PBEsol, with the search for lower states, in our DFT code, 7 runs (125 atoms): 172 to 512 s each on 8 vCPUs (AMD EPYC, Intel Xeon).", "single points in HSE06, then DD-PBE0, with the search for lower states, in our DFT code, 2 runs (125 atoms): 307 to 1,044 s each on 16 vCPUs (AMD EPYC, Intel Xeon).", "single points in HSE06, then DD-PBE0, with the search for lower states, in our DFT code, 5 runs (125 atoms): 26 to 44 s each on one H100.", "relaxations of the film with the guest taken out, in r²SCAN at the searches' cutoff, in our DFT code, 3 runs (124 atoms): 317 to 654 s each on 4 vCPUs (AMD EPYC 9755, Intel Xeon).", "a stretch of the search for hops, in r²SCAN at the searches' cutoff, in our DFT code, 10 runs (125 atoms): 1,934 to 9,118 s each on 16 vCPUs (AMD EPYC, AMD EPYC 9755, Intel Xeon, Intel Xeon Platinum 8488C)."]}